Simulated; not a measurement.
{"formula": "BaEuMgSb2", "space_group": "Cmc2_1", "property": "Bader charges", "method": {"name": "r²SCAN+rVV10, with Bader's analysis of the density", "program": "our DFT code", "known_error": "In our tests on over 100 crystals, our DFT code's and VASP's mean charges of an element differed by 0.01 e in the median, and by about 0.3 e at most, in perchlorates, where our DFT code's match a calculation with all the electrons."}, "notes": ["Sites are numbered by element in the order of the structure's list, and are given only where an element's atoms differ by 0.05 e or more.", "A Bader charge is not an oxidation state: in a salt it's usually smaller, and in an alloy it also counts how the atoms share the space.", "Our own script averages the atoms' charges, and gives any maximum of the density on a bond between two like atoms of a non-metal or metalloid to those atoms.", "Electrons between the atoms, as in an electride, count as an atom's unless the density has a maximum there.", "The values leave out spin–orbit coupling.", "The remaining notes are on the crystal's structure and ground state.", "r²SCAN can make the volume of a compound of divalent Eu 5% too small."], "caution": "The crystal's structure or ground state is in some doubt; see the notes after the results.", "values": {"mean_charges_e": {"Ba": 1.33, "Eu": 1.25, "Mg": 1.5, "Sb": -2.04}, "charges_of_unlike_sites_e": {"Sb1": -2.07, "Sb2": -2.01}, "mean_basin_volumes_Å3": {"Ba": 31.4, "Eu": 22.3, "Mg": 8.1, "Sb": 54.2}}, "structure": {"cell": {"a": 4.847, "b": 18.646, "c": 7.536}, "sites": [["Ba", "4a", 0, 0.1996, 0], ["Eu", "4a", 0, 0.0205, 0.2868], ["Mg", "4a", 0, 0.4069, 0.1206], ["Sb", "4a", 0, 0.1639, 0.5281], ["Sb", "4a", 0, 0.4405, 0.504]], "relaxed_in": "r²SCAN+rVV10", "starting_structure": "a calculated one from the Open Quantum Materials Database"}, "ground_state": {"method": "r²SCAN+rVV10", "program": "our DFT code", "energy_above_hull_meV_per_atom": 0, "magnetic_order": "ferromagnetic", "kind_of_order_is_decided_in_this_method": false}, "notes_on_the_results": {"notes": ["The remaining notes are on the crystal's structure and ground state.", "The magnetic order is undecided, since the lowest states are too close to rank with confidence.", "r²SCAN puts europium's filled 4f states too high, which often closes a gap, and then makes its magnetic order unreliable. In that functional the crystal's electrons nearly fill whole bands, so the real one may well be a semiconductor.", "Spin–orbit coupling takes the ground state's density of states at the Fermi level from 0.10 to 0.62 per eV per atom. So large a change may come from a sharp peak, and is then unreliable.", "r²SCAN+rVV10 can choose the wrong magnetic order in a metal."]}, "run_times": {"this_property": ["Our DFT code, r²SCAN+rVV10 single point with Bader charges (10 atoms, 320 k-points, spin-polarised): 2.4 min on 16 vCPUs (Intel Xeon)."]}}